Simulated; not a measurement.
{"formula": "CaMoO4", "space_group": "I4_1/a", "property": "infrared spectrum", "method": {"name": "r²SCAN, from the harmonic vibrations at Γ and the Born charges", "program": "dft", "known_error": "In our tests of r²SCAN on 200 measured infrared and Raman lines of 41 crystals, half of the frequencies were within 1.6% and nine in ten within 7%, soft ones worst, but no intensity was compared with a measurement."}, "notes": ["By symmetry, the optical modes are 3Ag + 5Bg + 5Eg, seen in Raman spectra alone; 4Au + 4Eu, seen in infrared spectra alone; and 3Bu, seen in neither.", "The lines are at their harmonic, transverse frequencies. Stability away from Γ wasn't calculated. Only some are described one by one, mostly the strongest. Intensities are areas, averaged over directions and for a mole of the formula as it's written. A relative one has the largest as 100, and is null where symmetry forbids the line. Brackets give the direction of the field that is absorbed. Only the main shares of the kinetic energy are given. A line with no motion named may still stretch bonds.", "The remaining notes are on the crystal's structure and ground state.", "In a wide-gap oxide of Ti, V, Nb, Ta, Mo or W, the gap in r²SCAN is typically 0 to 15% below the measured edge of absorption, by our tests."], "caution": "The crystal's structure or ground state is in some doubt; see the notes after the results.", "values": {"infrared_active_lines": 8, "strongest_line_cm-1": 797, "its_intensity_km_per_mol": 2107, "total_intensity_km_per_mol": 4529, "highest_polar_longitudinal_frequency_cm-1": 916, "lines": [{"frequency_cm-1": 113, "symmetry": "Bg", "relative_intensity": null, "raman_active": true, "kinetic_energy": "Mo 73%, O 24%", "motion": "shifts MoO₄ groups"}, {"frequency_cm-1": 151, "symmetry": "Eu (⊥ c)", "relative_intensity": 5, "raman_active": false, "kinetic_energy": "O 96%", "motion": "turns MoO₄ groups"}, {"frequency_cm-1": 192, "symmetry": "Au (∥ c)", "relative_intensity": 3, "raman_active": false, "kinetic_energy": "Ca 67%, Mo 26%"}, {"frequency_cm-1": 204, "symmetry": "Eu (⊥ c)", "relative_intensity": 27, "raman_active": false, "kinetic_energy": "Ca 76%"}, {"frequency_cm-1": 249, "symmetry": "Au (∥ c)", "relative_intensity": 14, "raman_active": false, "kinetic_energy": "O 81%", "motion": "bends MoO₄ groups"}, {"frequency_cm-1": 315, "symmetry": "Eu (⊥ c)", "relative_intensity": 12, "raman_active": false, "kinetic_energy": "O 86%", "motion": "bends MoO₄ groups"}, {"frequency_cm-1": 430, "symmetry": "Au (∥ c)", "relative_intensity": 3, "raman_active": false, "kinetic_energy": "O 96%", "motion": "bends MoO₄ groups"}, {"frequency_cm-1": 777, "symmetry": "Au (∥ c)", "relative_intensity": 50, "raman_active": false, "kinetic_energy": "O 83%, Mo 17%", "motion": "stretches Mo–O antisymmetrically"}, {"frequency_cm-1": 797, "symmetry": "Eu (⊥ c)", "relative_intensity": 100, "raman_active": false, "kinetic_energy": "O 78%, Mo 22%", "motion": "stretches Mo–O antisymmetrically"}, {"frequency_cm-1": 895, "symmetry": "Bu", "relative_intensity": null, "raman_active": false, "kinetic_energy": "O 100%", "motion": "stretches Mo–O symmetrically"}], "all_absorbing_lines_cm-1": [151, 192, 204, 249, 315, 430, 777, 797], "their_relative_intensities": [5, 3, 27, 14, 12, 3, 50, 100]}, "structure": {"origin_choice": 2, "cell": {"a": 5.226, "c": 11.383}, "sites": [["Ca", "4a", 0, 0.25, 0.125], ["Mo", "4b", 0, 0.25, 0.625], ["O", "16f", 0.1506, 0.0075, 0.7097]], "relaxed_in": "r²SCAN", "starting_structure": "a measured one from the Crystallography Open Database"}, "measured": ["The measured highest Raman-active phonon that isn't an LO mode is 879 cm⁻¹, by Raman scattering, on a single crystal (Frank et al., Crystals, 2019).", "A measured frequency includes anharmonicity, which a harmonic one leaves out, and a mode that the measurement doesn't see can lie higher."], "ground_state": {"method": "r²SCAN", "program": "dft", "energy_above_hull_meV_per_atom": 0, "magnetic_order": "none"}, "notes_on_the_results": {"notes": ["The measured lines, matched by symmetry and order, are from Panchal et al. (arXiv:1709.09825).", "The Born charges, as means over directions and each element's atoms, are 2.87 for Ca, 4.54 for Mo and −1.85 for O.", "The remaining notes are on the crystal's structure and ground state.", "Learned potentials relaxed some other structures of this formula and put them higher, and DFT didn't calculate them, so one may still be lower."]}, "run_times": {"this_property": ["r²SCAN DFPT Γ-point phonons, permittivity and Born charges with their ground state (12 atoms, 75 k-points): 4.0 min on 16 vCPUs (Intel Xeon)."]}}